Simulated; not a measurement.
{"formula": "Sr4Mg3Ag2", "space_group": "C2/m", "property": "electric field gradients and quadrupole couplings", "method": {"name": "r²SCAN", "program": "dft", "known_error": "In our tests on 74 crystals, 83 quadrupole couplings of various elements lay typically 10% from the measured ones, and within 25% four times in five, though small ones can be far off."}, "notes": ["The gradients are for atoms at rest. Vzz is the tensor's principal value of largest size. A coupling is the size of eQVzz/h, for the isotope's tabulated quadrupole moment Q (Stone, IAEA, INDC(NDS)-0833, 2021). A site's number counts its element's sites in the structure's order."], "caution": "Some of these results are doubtful; see the notes after them.", "structure": {"cell": {"a": 17.671, "b": 4.484, "c": 8.121, "beta": 109.91}, "sites": [["Sr", "4i", 0.2307, 0, 0.189], ["Sr", "4i", 0.4201, 0, 0.6352], ["Mg", "2a", 0, 0, 0], ["Mg", "4i", 0.0918, 0, 0.7253], ["Ag", "4i", 0.4024, 0, 0.0519]], "relaxed_in": "r²SCAN", "starting_structure": "a calculated one from the Alexandria database"}, "values": {"sites": {"Sr1": {"Vzz_1e21_V_per_m2": 4.14, "asymmetry": 0.09, "isotope": "87Sr", "quadrupole_coupling_size_MHz": 30.5, "highest_NQR_line_MHz": 5.08}, "Sr2": {"Vzz_1e21_V_per_m2": 2.46, "asymmetry": 0.22, "isotope": "87Sr", "quadrupole_coupling_size_MHz": 18.1, "highest_NQR_line_MHz": 3.01}, "Mg1": {"Vzz_1e21_V_per_m2": 1.05, "asymmetry": 0.19, "Vzz_axis": "at 85° to its shortest bond (to Ag)", "isotope": "25Mg", "quadrupole_coupling_size_MHz": 5.04, "highest_NQR_line_MHz": 1.5}, "Mg2": {"Vzz_1e21_V_per_m2": 0.51, "asymmetry": 0.32, "Vzz_axis": "at 76° to its shortest bond (to Ag)", "isotope": "25Mg", "quadrupole_coupling_size_MHz": 2.46, "highest_NQR_line_MHz": 0.723}, "Ag": {"Vzz_1e21_V_per_m2": 5.32, "asymmetry": 0.46}}}, "ground_state": {"method": "r²SCAN", "program": "dft", "energy_above_hull_meV_per_atom": 53, "magnetic_order": "none"}, "notes_on_the_results": {"notes": ["At Sr1, Sr2 and Ag, a coarser mesh of k-points may change the gradient by up to a quarter, or by 0.04 × 10²¹ V/m² where it is small."]}, "run_times": {"this_property": ["r²SCAN single point with electric field gradients, 2 runs (9 atoms): 16 s (648 k-points) and 32 s (1,440 k-points) on 16 vCPUs (AMD EPYC)."]}}